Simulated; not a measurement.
{"formula": "SrLaAu3", "space_group": "Cmcm", "property": "Bader charges", "method": {"name": "r²SCAN, with Bader's analysis of the density", "program": "our DFT code", "known_error": "In our tests on over 100 crystals, our DFT code's and VASP's mean charges of an element differed by 0.01 e in the median, and by about 0.3 e at most, in perchlorates, where our DFT code's match a calculation with all the electrons."}, "notes": ["Sites are numbered by element in the order of the structure's list, and are given only where an element's atoms differ by 0.05 e or more.", "A Bader charge is not an oxidation state: in a salt it's usually smaller, and in an alloy it also counts how the atoms share the space.", "Our own script averages the atoms' charges, and gives any maximum of the density on a bond between two like atoms of a non-metal or metalloid to those atoms.", "Electrons between the atoms, as in an electride, count as an atom's unless the density has a maximum there.", "The values leave out spin–orbit coupling."], "structure": {"cell": {"a": 4.049, "b": 28.891, "c": 4.596}, "sites": [["Sr", "4c", 0, 0.0706, 0.25], ["La", "4c", 0, 0.7986, 0.25], ["Au", "4c", 0, 0.3793, 0.25], ["Au", "4c", 0, 0.474, 0.25], ["Au", "4c", 0, 0.6856, 0.25]], "relaxed_in": "r²SCAN", "starting_structure": "a calculated one from the Alexandria database"}, "values": {"mean_charges_e": {"Sr": 1.47, "La": 1.56, "Au": -1.01}, "charges_of_unlike_sites_e": {"Au1": -0.95, "Au2": -0.8, "Au3": -1.27}, "mean_basin_volumes_Å3": {"Sr": 19.6, "La": 23.1, "Au": 30.6}}, "ground_state": {"method": "r²SCAN", "program": "our DFT code", "energy_above_hull_meV_per_atom": 13, "magnetic_order": "none"}, "run_times": {"this_property": ["Our DFT code, r²SCAN single point with Bader charges (10 atoms, 495 k-points): 14 s on 16 vCPUs (AMD EPYC)."]}}